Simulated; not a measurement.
{"formula": "PbLuCuSe3", "space_group": "Cmcm", "property": "infrared spectrum", "method": {"name": "r²SCAN, from the harmonic vibrations at Γ and the Born charges", "program": "dft", "known_error": "In our tests of r²SCAN on 200 measured infrared and Raman lines of 41 crystals, half of the frequencies were within 1.6% and nine in ten within 7%, soft ones worst, but no intensity was compared with a measurement."}, "notes": ["By symmetry, the optical modes are 5Ag + 4B1g + B2g + 5B3g, seen in Raman spectra alone; 6B1u + 6B2u + 4B3u, seen in infrared spectra alone; and 2Au, seen in neither.", "Only a few kinds of bond are examined in naming a mode's motion, so it may also stretch others.", "The lines are at their harmonic, transverse frequencies. Stability away from Γ wasn't calculated. Intensities are areas, averaged over directions and for a mole of the formula as it's written. A relative one has the largest as 100, and is null where symmetry forbids the line. Brackets give the direction of the field that is absorbed. Only the main shares of the kinetic energy are given.", "The values leave out spin–orbit coupling.", "The remaining notes are on the crystal's structure and ground state.", "r²SCAN puts Cu's and Ag's filled d levels too high, so such a compound's gap is typically 0.6 to 1.1 eV too narrow, and can close.", "With spin–orbit coupling a gap in r²SCAN is usually too narrow, so it needn't be nearer the real one than the gap without."], "caution": "Some of these results are doubtful; see the notes after them.", "structure": {"cell": {"a": 4.012, "b": 13.524, "c": 10.418}, "sites": [["Pb", "4c", 0, 0.2432, 0.25], ["Lu", "4a", 0, 0, 0], ["Cu", "4c", 0, 0.5311, 0.25], ["Se", "4c", 0, 0.922, 0.25], ["Se", "8f", 0, 0.362, 0.5622]], "relaxed_in": "r²SCAN", "starting_structure": "a calculated one from the Materials Project"}, "values": {"infrared_active_lines": 16, "strongest_line_cm-1": 118, "its_intensity_km_per_mol": 450, "total_intensity_km_per_mol": 1673, "highest_polar_longitudinal_frequency_cm-1": 197, "lines": [{"frequency_cm-1": 5, "symmetry": "B1g", "relative_intensity": null, "raman_active": true, "kinetic_energy": "Pb 97%"}, {"frequency_cm-1": 9, "symmetry": "B3u (∥ a)", "relative_intensity": 41, "raman_active": false, "kinetic_energy": "Pb 66%, Se 18%, Lu 16%"}, {"frequency_cm-1": 27, "symmetry": "B1u (∥ c)", "relative_intensity": 12, "raman_active": false, "kinetic_energy": "Pb 53%, Lu 27%, Se 17%"}, {"frequency_cm-1": 47, "symmetry": "Ag", "relative_intensity": null, "raman_active": true, "kinetic_energy": "Pb 93%"}, {"frequency_cm-1": 47, "symmetry": "B3g", "relative_intensity": null, "raman_active": true, "kinetic_energy": "Pb 88%"}, {"frequency_cm-1": 51, "symmetry": "Au", "relative_intensity": null, "raman_active": false, "kinetic_energy": "Lu 66%, Se 34%"}, {"frequency_cm-1": 62, "symmetry": "B2u (∥ b)", "relative_intensity": 49, "raman_active": false, "kinetic_energy": "Pb 61%, Se 29%"}, {"frequency_cm-1": 66, "symmetry": "B1g", "relative_intensity": null, "raman_active": true, "kinetic_energy": "Cu 65%, Se 32%"}, {"frequency_cm-1": 66, "symmetry": "B3u (∥ a)", "relative_intensity": 3, "raman_active": false, "kinetic_energy": "Cu 59%, Se 25%"}, {"frequency_cm-1": 69, "symmetry": "B1u (∥ c)", "relative_intensity": 15, "raman_active": false, "kinetic_energy": "Se 48%, Lu 36%, Pb 15%"}, {"frequency_cm-1": 76, "symmetry": "Ag", "relative_intensity": null, "raman_active": true, "kinetic_energy": "Se 48%, Cu 45%"}, {"frequency_cm-1": 82, "symmetry": "B1u (∥ c)", "relative_intensity": 16, "raman_active": false, "kinetic_energy": "Lu 35%, Se 34%, Cu 31%"}, {"frequency_cm-1": 85, "symmetry": "B3g", "relative_intensity": null, "raman_active": true, "kinetic_energy": "Cu 55%, Se 38%"}, {"frequency_cm-1": 87, "symmetry": "B2u (∥ b)", "relative_intensity": 2, "raman_active": false, "kinetic_energy": "Lu 34%, Se 31%, Cu 30%"}, {"frequency_cm-1": 111, "symmetry": "B2u (∥ b)", "relative_intensity": 1, "raman_active": false, "kinetic_energy": "Lu 86%"}, {"frequency_cm-1": 118, "symmetry": "B3u (∥ a)", "relative_intensity": 100, "raman_active": false, "kinetic_energy": "Se 49%, Lu 46%"}, {"frequency_cm-1": 120, "symmetry": "B1g", "relative_intensity": null, "raman_active": true, "kinetic_energy": "Se 95%"}, {"frequency_cm-1": 125, "symmetry": "Au", "relative_intensity": null, "raman_active": false, "kinetic_energy": "Se 66%, Lu 34%"}, {"frequency_cm-1": 129, "symmetry": "B1u (∥ c)", "relative_intensity": 54, "raman_active": false, "kinetic_energy": "Lu 45%, Se 40%"}, {"frequency_cm-1": 129, "symmetry": "B2g", "relative_intensity": null, "raman_active": true, "kinetic_energy": "Se 100%"}, {"frequency_cm-1": 138, "symmetry": "B3g", "relative_intensity": null, "raman_active": true, "kinetic_energy": "Se 94%"}, {"frequency_cm-1": 148, "symmetry": "Ag", "relative_intensity": null, "raman_active": true, "kinetic_energy": "Se 87%"}, {"frequency_cm-1": 152, "symmetry": "B1g", "relative_intensity": null, "raman_active": true, "kinetic_energy": "Se 72%, Cu 28%", "motion": "stretches Cu–Se"}, {"frequency_cm-1": 152, "symmetry": "B2u (∥ b)", "relative_intensity": 41, "raman_active": false, "kinetic_energy": "Se 70%, Lu 24%"}, {"frequency_cm-1": 153, "symmetry": "B3u (∥ a)", "relative_intensity": 1, "raman_active": false, "kinetic_energy": "Se 73%, Cu 27%", "motion": "stretches Cu–Se"}, {"frequency_cm-1": 159, "symmetry": "B1u (∥ c)", "relative_intensity": 19, "raman_active": false, "kinetic_energy": "Se 68%, Lu 26%"}, {"frequency_cm-1": 167, "symmetry": "Ag", "relative_intensity": null, "raman_active": true, "kinetic_energy": "Se 78%, Cu 22%"}, {"frequency_cm-1": 167, "symmetry": "B2u (∥ b)", "relative_intensity": 10, "raman_active": false, "kinetic_energy": "Se 75%, Lu 24%"}, {"frequency_cm-1": 179, "symmetry": "B3g", "relative_intensity": null, "raman_active": true, "kinetic_energy": "Se 87%"}, {"frequency_cm-1": 183, "symmetry": "Ag", "relative_intensity": null, "raman_active": true, "kinetic_energy": "Se 84%, Cu 16%", "motion": "stretches Cu–Se"}, {"frequency_cm-1": 183, "symmetry": "B2u (∥ b)", "relative_intensity": 7, "raman_active": false, "kinetic_energy": "Se 56%, Cu 36%", "motion": "stretches Cu–Se"}, {"frequency_cm-1": 184, "symmetry": "B1u (∥ c)", "relative_intensity": 0, "raman_active": false, "kinetic_energy": "Se 59%, Cu 36%", "motion": "stretches Cu–Se"}, {"frequency_cm-1": 185, "symmetry": "B3g", "relative_intensity": null, "raman_active": true, "kinetic_energy": "Se 70%, Cu 29%", "motion": "stretches Cu–Se"}]}, "ground_state": {"method": "r²SCAN", "program": "dft", "energy_above_hull_meV_per_atom": 0, "magnetic_order": "none"}, "notes_on_the_results": {"notes": ["The Born charges, as means over directions and each element's atoms, are 4.50 for Pb, 4.02 for Lu, 0.67 for Cu and −3.06 for Se. A line's dipole needn't follow from the mean Born charges, since their principal values run from −3.62 to −2.13 for Se.", "The polar mode at 9 cm⁻¹ is so soft that a small error in the forces would move it far.", "The lowest vibration at Γ, at 5 cm⁻¹, is too near zero to tell whether the crystal would distort."]}, "run_times": {"this_property": ["r²SCAN DFPT Γ-point phonons, permittivity and Born charges with their ground state (12 atoms, 81 k-points, further k-points of its own for the field's response): 1.9 min on 16 vCPUs (AMD EPYC).", "r²SCAN DFPT Γ-point phonons with their ground state (12 atoms, 192 k-points): 93 s on 16 vCPUs (AMD EPYC).", "Together these used 55 vCPU-minutes."]}}